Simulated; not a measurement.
{"formula": "CsCdAsSe3", "space_group": "P2_1/c", "property": "point defect", "of": {"defect": "Ba on Cs's site"}, "method": {"name": "HSE06 supercell at one k-point, with the atoms held where r²SCAN+rVV10 left them after a search in PBEsol, and corrected for its size", "program": "VASP 6.6.1, with our DFT code for the band gap and the permittivities, and pydefect 0.10.1 for the correction"}, "notes": ["Charges from +1 to −1 were calculated, in a supercell of 48 atoms whose images lie 12.5 Å apart. There, at one mean-value k-point, away from Γ, VASP relaxed twelve defect structures with PBEsol, and then, with r²SCAN+rVV10, the best at each charge that the defect held. A relaxation stops, often at its first step in the second functional, once it is predicted to gain under 4 meV more in the first or 8 meV in the second, and that gain is counted. One that runs out of steps may have up to 50 meV left. The size correction (after Kumagai and Oba) uses a static permittivity of 6.5 to 10.5 by axis.", "This Ba has its usual valence at a charge of +1, so at −1 the last electrons may be trapped on the host's atoms beside it. Only the nearest neighbours are listed, so longer bonds may be left out.", "The remaining notes are on the crystal's structure and ground state.", "The gap in r²SCAN+rVV10 is typically 20 to 30% too narrow, by our tests."], "caution": "Some of these results are doubtful; see the notes after them.", "values": {"host_band_gap_eV": 2.83, "stable_charges": [1, -1], "transition_levels": [{"charges": "+1/-1", "above_valence_band_eV": 1.63, "below_conduction_band_eV": 1.2}]}, "structure": {"cell": {"a": 10.377, "b": 6.886, "c": 14.674, "beta": 132.18}, "sites": [["Cs", "4e", 0.1169, 0.207, 0.1818], ["Cd", "4e", 0.4818, 0.1714, 0.1425], ["As", "4e", 0.4027, 0.6441, 0.0321], ["Se", "4e", 0.2085, 0.1148, 0.4719], ["Se", "4e", 0.2535, 0.6848, 0.3446], ["Se", "4e", 0.3387, 0.6533, 0.6341]], "relaxed_in": "r²SCAN+rVV10", "starting_structure": "a measured one from the Crystallography Open Database"}, "ground_state": {"method": "r²SCAN+rVV10", "program": "our DFT code", "energy_above_hull_meV_per_atom": 0, "magnetic_order": "none"}, "notes_on_the_results": {"notes": ["VASP then ran HSE06 on three of the defect's structures and on the perfect cell, with the atoms held. Those are the states that were stable in r²SCAN or might become so, and the hybrid hasn't tested any other charge. The valence-band top is the perfect cell's highest level, moved by r²SCAN's step from its k-point to the true top, and the gap of 2.8 eV is HSE06's by our DFT code.", "As the Fermi level rises through the gap, the defect's charge goes from +1 to −1. (+1/−1) lies 1.63 eV above the valence-band top and 1.20 eV below the conduction-band bottom. It takes more than one electron at once (negative U), and there the charge 0 lies 0.29 eV higher.", "Counting from the valence-band top, the study from r²SCAN+rVV10's energies, in the same gap, has (+1/−1) at 1.53 eV.", "At a charge of +1, it has 7 Se at 3.29 to 3.98 Å and 2 As at 3.66 to 4.03 Å, where Cs had 8 Se at 3.60 to 4.01 Å, 2 As at 3.82 to 4.15 Å and 1 Cd at 4.20 Å (of which 1 Cd is now 4.52 Å away and 1 Se is now 4.27 Å away), and lies 0.4 Å off the site. At a charge of −1, it has 7 Se at 3.21 to 4.12 Å and 2 As at 3.89 to 4.11 Å, where Cs had 8 Se at 3.60 to 4.01 Å, 2 As at 3.82 to 4.15 Å and 1 Cd at 4.20 Å (of which 1 Cd is now 4.49 Å away and 1 Se is now 4.42 Å away), and lies 0.4 Å off the site, and one Se atom has moved 0.9 Å towards the defect's site.", "HSE06 often makes so wide a gap too narrow, by a few tenths of an eV or, in the widest, by over 2 eV, so levels may lie further from one edge or both than is given, and one just inside the true gap may be missed."], "on_the_method": {"known_error": "Twenty donors' levels were 0.13 eV from measured ones on average, but the eight deeper than 0.1 eV were 0.3 off and the worst 1.2."}}, "run_times": {"this_property": ["Our DFT code, r²SCAN single point (24 atoms, 18 k-points): 27 s on 4 vCPUs (AMD EPYC).", "Our DFT code, r²SCAN single point (24 atoms, 54 k-points): 19 s on 16 vCPUs (AMD EPYC).", "Our DFT code, r²SCAN single point with band energies, 4 runs (24 atoms): from 15 s (45 k-points, bands at 4 k-points) to 35 s (18 k-points, bands at 58 k-points) on 16 vCPUs, summing to 1.7 min.", "Our DFT code, HSE06 single point with band energies (24 atoms, 18 k-points, bands at 3 k-points): 6.3 min on 32 vCPUs (Intel Xeon).", "Our DFT code, r²SCAN DFPT Γ-point phonons, permittivity and Born charges with their ground state (24 atoms, 24 k-points, further k-points of its own for the field's response): 8.0 min on 16 vCPUs (Intel Xeon).", "pydefect, finite-size charge corrections, 13 runs: 2 s each on 4 vCPUs (AMD EPYC), summing to 26 s.", "Its runs, timed or not, include those on the perfect crystal, and the semilocal search for the defect's structures."]}}